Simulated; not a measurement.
{"formula": "Li2SrSiO4", "space_group": "P3_121", "property": "second-order optical susceptibility", "method": {"name": "r²SCAN perturbation theory to third order, for the electrons at low frequency with the ions held", "program": "The DFT code, with our own scripts for the figures over directions", "known_error": "In our tests on 17 crystals with gaps over 1.5 eV in r²SCAN, a main entry was typically 15% from the one measured with infrared light and at worst 3 times it, in NaNO₂, and small entries were far rougher."}, "notes": ["The response has local fields but no excitons, and keeps r²SCAN's own gap, which is about 5.4 eV on its k-mesh, though a mesh can miss the band edges.", "d is half of χ⁽²⁾, in Voigt's notation with x along a and z along c. Symmetry, and Kleinman's at low frequency, gives the entries that aren't listed, and all change sign in the inverted crystal.", "A powder's d is Kurtz and Perry's root mean square over orientations, which ignores phase matching. The largest d is a size, without its sign.", "Miller's ratio is the powder's d over the cube of the mean linear susceptibility.", "The remaining notes are on the crystal's structure and ground state.", "The gap in r²SCAN is typically 20 to 30% too narrow, by our tests."], "structure": {"cell": {"a": 5.014, "c": 12.435}, "sites": [["Li", "6c", 0.0724, 0.4093, 0.4208], ["Sr", "3a", 0.4178, 0, "1/3"], ["Si", "3b", 0.2778, 0, "5/6"], ["O", "6c", 0.0352, 0.4856, 0.0602], ["O", "6c", 0.0679, 0.7612, 0.4963]], "relaxed_in": "r²SCAN", "starting_structure": "a calculated one from the Materials Project"}, "values": {"powder_d_pm_per_V": 0.12, "largest_d_with_pump_and_harmonic_polarised_alike_pm_per_V": 0.17, "light_polarised_for_that_d": "along a", "d_pm_per_V": {"d11": 0.17}, "refractive_indices_for_light_polarised": {"across c": 1.68, "along c": 1.684}, "miller_ratio_pm_per_V": 0.019}, "ground_state": {"method": "r²SCAN", "program": "dft", "energy_above_hull_meV_per_atom": 0, "magnetic_order": "none"}, "run_times": {"this_property": ["r²SCAN DFPT Raman tensors and χ⁽²⁾ with their ground state (24 atoms, 18 k-points, 32-point k-mesh for the density and further k-points of its own for the field's response): 47 s on 16 vCPUs (AMD EPYC)."]}}